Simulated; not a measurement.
{"formula": "Y6SnP2Te3", "space_group": "C2/m", "property": "Bader charges", "method": {"name": "r²SCAN+rVV10, with Bader's analysis of the density", "program": "our DFT code", "known_error": "In our tests on over 100 crystals, our DFT code's and VASP's mean charges of an element differed by 0.01 e in the median, and by about 0.3 e at most, in perchlorates, where our DFT code's match a calculation with all the electrons."}, "notes": ["Sites are numbered by element in the order of the structure's list, and are given only where an element's atoms differ by 0.05 e or more.", "A Bader charge is not an oxidation state: in a salt it's usually smaller, and in an alloy it also counts how the atoms share the space.", "Our own script averages the atoms' charges, and gives any maximum of the density on a bond between two like atoms of a non-metal or metalloid to those atoms.", "Electrons between the atoms, as in an electride, count as an atom's unless the density has a maximum there.", "The values leave out spin–orbit coupling."], "structure": {"cell": {"a": 18.597, "b": 4.196, "c": 8.589, "beta": 104.53}, "sites": [["Y", "4i", 0.1663, 0, 0.1127], ["Y", "4i", 0.1761, 0, 0.5645], ["Y", "4i", 0.4889, 0, 0.7509], ["Sn", "2a", 0, 0, 0], ["P", "4i", 0.3311, 0, 0.6619], ["Te", "2c", 0, 0, 0.5], ["Te", "4i", 0.3355, 0, 0.1675]], "relaxed_in": "r²SCAN+rVV10", "starting_structure": "a calculated one from the Alexandria database"}, "values": {"mean_charges_e": {"Y": 1.73, "Sn": -1.96, "P": -2.07, "Te": -1.43}, "charges_of_unlike_sites_e": {"Y1": 1.74, "Y2": 1.76, "Y3": 1.68}, "mean_basin_volumes_Å3": {"Y": 16.4, "Sn": 39.7, "P": 32.7, "Te": 40.3}}, "ground_state": {"method": "r²SCAN+rVV10", "program": "our DFT code", "energy_above_hull_meV_per_atom": 31, "magnetic_order": "none"}, "run_times": {"this_property": ["Our DFT code, r²SCAN+rVV10 single point with Bader charges (12 atoms, 288 k-points): 20 s on 16 vCPUs (AMD EPYC)."]}}